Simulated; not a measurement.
{"formula": "CoMn4O8", "space_group": "C2/m", "property": "a calculation that gave no result", "of": {"calculation": "magnetocrystalline anisotropy", "settings": {"functional": "r2SCAN", "self-consistent": false}}, "method": {"name": "magnetocrystalline anisotropy, for the crystal as relaxed in r²SCAN+U (U = 2.3 eV on Co and 1.7 eV on Mn)", "program": "dft"}, "notes": ["The remaining notes are on the crystal's structure and ground state.", "r²SCAN+U can choose the wrong magnetic order, or give one to a crystal that really has none."], "caution": "The crystal's structure or ground state is in some doubt; see the notes after the results.", "structure": {"cell": {"a": 10.13, "b": 5.683, "c": 5.975, "beta": 121.63}, "sites": [["Co", "2a", 0, 0, 0], ["Mn", "2b", 0, 0.5, 0], ["Mn", "2c", 0, 0, 0.5], ["Mn", "4e", 0.25, 0.25, 0], ["O", "4i", 0.2249, 0, 0.1885], ["O", "4i", 0.2464, 0, 0.7859], ["O", "8j", 0.0279, 0.2451, 0.8066]], "relaxed_in": "r²SCAN+U (U = 2.3 eV on Co and 1.7 eV on Mn)", "starting_structure": "a calculated one from the Alexandria database"}, "ground_state": {"method": "r²SCAN+U", "program": "dft", "energy_above_hull_meV_per_atom": 89, "magnetic_order": "ferromagnetic", "kind_of_order_is_decided_in_this_method": false}, "notes_on_the_results": {"notes": ["The anisotropy is not settled, since the spins' response to spin–orbit coupling comes out unstable. An unstable response may be the method's fault, or the calculated collinear order may be no minimum.", "The remaining notes are on the crystal's structure and ground state.", "The crystal comes out as a metal with its U, which suits insulators: a U favours moments, and an order of charges or orbitals that would open a gap can be missed."]}, "run_times": {"this_calculation": ["r²SCAN single point with force-theorem magnetic anisotropy, stopped by an error, 3 runs (13 atoms, 294 k-points, spin-polarised): 48 to 95 s each on 16 vCPUs (AMD EPYC), summing to 3.5 min."]}}